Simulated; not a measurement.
{"formula": "Zr6InAl", "space_group": "Pm-3", "property": "plasma frequency and Fermi velocity", "method": {"name": "r²SCAN", "program": "The DFT code and BoltzTraP2 26.3.1", "known_error": "In our tests on 28 metals, its plasma frequencies missed the measured ones by 13% in the median and were mostly too high, most of all in the magnets Fe and FeSn, at 1.7 and 2.6 times the measured."}, "notes": ["BoltzTraP2 interpolated the bands from 498 irreducible k-points. The sums over the Fermi surface are at 300 K, without spin–orbit coupling. The plasma frequency is Drude's, unscreened. All electrons are taken to have one mean free path λ, which isn't calculated. Correlations that make electrons heavier are left out."], "structure": {"cell": {"a": 5.595}, "sites": [["Zr", "6f", 0.2526, 0, 0.5], ["In", "1a", 0, 0, 0], ["Al", "1b", 0.5, 0.5, 0.5]], "relaxed_in": "r²SCAN", "starting_structure": "a calculated one from the Alexandria database"}, "values": {"plasma_frequency_eV": 3.44, "rms_fermi_velocity_1e5_m_per_s": 2.87, "resistivity_times_mean_free_path_1e-16_ohm_m2": 14.2}, "ground_state": {"method": "r²SCAN", "program": "dft", "energy_above_hull_meV_per_atom": 37, "magnetic_order": "none"}, "notes_on_the_results": {"notes": ["On their own k-mesh, these sums have 1.20 states per eV and atom at the Fermi level.", "The remaining notes are on the crystal's structure and ground state.", "The crystal lies 37 meV per atom above another structure of this formula, one from Alexandria in space group P4/mmm."]}, "run_times": {"this_property": ["r²SCAN single point with band energies, 2 runs (8 atoms, 250 k-points): 7 s (bands at 35 k-points) and 10 s (bands at 88 k-points) on 4 vCPUs (AMD EPYC).", "r²SCAN single point with band energies, 5 runs (8 atoms, 250 k-points): from 7 s (bands at 195 k-points) to 10 s (bands at 498 k-points) on 16 vCPUs (AMD EPYC), summing to 44 s.", "BoltzTraP2, band interpolation and Boltzmann transport, 4 runs (8 atoms, 9 bands): from 3 s (35 irreducible k-points) to 5 s (498 irreducible k-points) on 4 vCPUs (Intel Xeon), summing to 15 s.", "Together these used 14 vCPU-minutes."]}}